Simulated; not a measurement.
{"formula": "Cr2PSe6", "space_group": "P-31m", "property": "altermagnetism and spin splitting", "method": {"name": "r²SCAN+rVV10", "program": "dft", "known_error": "Its classing of a given order agreed with a second analysis for all 137 antiferromagnets in our tests, so it is as sure as the calculated order and structure."}, "notes": ["These values belong to the calculated collinear order, which may well not be the real one, and another order would have others.", "The remaining notes are on the crystal's structure and ground state.", "Without a U, r²SCAN+rVV10 can turn an insulating sulfide or selenide with moments into a metal, as r²SCAN did GaV₄S₈ in our tests, though most such metals had no gap in HSE06 either.", "r²SCAN+rVV10 can give a metal moments that are too large, or that the real one lacks, and can choose the wrong order."], "caution": "The crystal's structure or ground state is in some doubt; see the notes after the results.", "structure": {"cell": {"a": 6.166, "c": 5.702}, "sites": [["Cr", "2c", "1/3", "2/3", 0], ["P", "1a", 0, 0, 0], ["Se", "6k", 0.3243, 0, 0.2408]], "relaxed_in": "r²SCAN+rVV10", "starting_structure": "a calculated one from the Alexandria database"}, "values": {"is_altermagnet": false, "largest_spin_moment_within_a_sphere_μB": 2.69}, "ground_state": {"method": "r²SCAN+rVV10", "program": "dft", "energy_above_hull_meV_per_atom": 52, "magnetic_order": "antiferromagnetic"}, "notes_on_the_results": {"notes": ["In the calculated order, spins are opposed in 1/3 of the Cr–Cr pairs at 3.56 Å. The real crystal's pattern can be another.", "It isn't an altermagnet, since a translation takes one spin's atoms to the other's, which makes the two spins' bands the same at every k-point. None of the orders that were searched is one.", "The remaining notes are on the crystal's structure and ground state.", "In its magnetic order, a distortion strains the crystal by up to 0.5% and shifts atoms by up to 0.07 Å, which is averaged out in the structure that is given."]}}